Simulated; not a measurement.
{"formula": "TaNb3Ru6", "space_group": "P2_1/m", "property": "plasma frequency and Fermi velocity", "method": {"name": "r²SCAN", "program": "The DFT code and BoltzTraP2 26.3.1", "known_error": "In our tests on 28 metals, its plasma frequencies missed the measured ones by 13% in the median and were mostly too high, most of all in the magnets Fe and FeSn, at 1.7 and 2.6 times the measured."}, "notes": ["BoltzTraP2 interpolated the bands from 504 irreducible k-points. The sums over the Fermi surface are at 300 K, without spin–orbit coupling. The plasma frequency is Drude's, unscreened. All electrons are taken to have one mean free path λ, which isn't calculated. Correlations that make electrons heavier are left out."], "values": {"plasma_frequency_eV": 2.38, "rms_fermi_velocity_1e5_m_per_s": 2.36, "resistivity_times_mean_free_path_1e-16_ohm_m2": 22.8, "lowest_plasma_frequency_eV": 2.26, "highest_plasma_frequency_eV": 2.52, "resistivity_times_mean_free_path_along_best_axis_1e-16_ohm_m2": 21.0, "resistivity_times_mean_free_path_along_worst_axis_1e-16_ohm_m2": 24.2}, "structure": {"cell": {"a": 7.616, "b": 4.454, "c": 9.748, "beta": 110.95}, "sites": [["Ta", "2e", 0.0513, 0.25, 0.4118], ["Nb", "2e", 0.2055, 0.25, 0.0168], ["Nb", "2e", 0.4878, 0.25, 0.6277], ["Nb", "2e", 0.6284, 0.25, 0.1954], ["Ru", "2e", 0.1564, 0.25, 0.6993], ["Ru", "2e", 0.3253, 0.25, 0.3267], ["Ru", "2e", 0.5473, 0.25, 0.9149], ["Ru", "2e", 0.7443, 0.25, 0.4928], ["Ru", "2e", 0.8469, 0.25, 0.8254], ["Ru", "2e", 0.9299, 0.25, 0.1321]], "relaxed_in": "r²SCAN", "starting_structure": "a calculated one from the Alexandria database"}, "ground_state": {"method": "r²SCAN", "program": "dft", "energy_above_hull_meV_per_atom": 64, "magnetic_order": "none"}, "notes_on_the_results": {"notes": ["The plasma frequency is 2.52 eV at 7° from [10−1], 2.35 at 22° from [101] and 2.26 along b, with a root mean square of 2.38. On their own k-mesh, these sums have 0.60 states per eV and atom at the Fermi level.", "The resistivity times λ is 21.0 × 10⁻¹⁶ Ω m² at 2° from [10−1], 23.4 along b and 24.2 at 17° from [101], with a harmonic mean of 22.8."]}, "run_times": {"this_property": ["r²SCAN single point with band energies, 5 runs (20 atoms, 144 k-points): from 39 s (bands at 77 k-points) to 2.2 min (bands at 504 k-points) on 16 vCPUs (Intel Xeon), summing to 6.7 min.", "BoltzTraP2, band interpolation and Boltzmann transport, 3 runs (20 atoms): from 2 s (11 bands, 504 irreducible k-points) to 4 s (11 bands, 198 irreducible k-points) on 4 vCPUs (AMD EPYC), summing to 10 s.", "Together these used 1.8 vCPU-hours."]}}